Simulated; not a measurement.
{"fragment": "cyclo[CCHCHCHCHCH]", "formula": "C6H5", "covered_by": "Al*, 8 in the cell, or 7.4 a nm²", "face": "RuAl(100)", "about": "Part of a network of reactions for the thermal atomic layer deposition of RuAl on itself. The slab was cut from the crystal at rev-vdW-DF2's lattice (a = 2.993 Å), and is 8.8 Å thick, with its lowest 57% of atoms held and Al outermost. In rev-vdW-DF2 it had the lowest surface energy of 8 endings of 5 low-index faces that aren't polar, each in its smallest cell, at chemical potentials midway between those of the film's equilibria with its two neighbouring solids. In rev-vdW-DF2's tests of this slab with Cl, CO and an adatom, a finer k-mesh than the energies' moved an energy of adsorption by up to 0.02 eV (0.9%), a wider cell (where the site was the same) by 0.02 eV (0.9%), and more held layers by 0.02 eV (1.2%), where the percentages are of those energies' mean size.", "method": "Plane-wave PAW DFT in our DFT code. rev-vdW-DF2 made the structures and vibrations, from starts that learned potentials proposed, and r²SCAN+rVV10, optB88-vdW and RPBE are single points on those structures. optB88-vdW is close kin to rev-vdW-DF2, so their agreement shows little. RPBE has no dispersion, so it binds large fragments too weakly, to the slab and to each other. A star marks what is adsorbed. Energies are electronic, with no zero-point energy unless they say so. PET-MAD ran with D3 dispersion. The slab is Al48Ru36, with its lowest 48 atoms held, in a cell of 1.07 nm² by 27.5 Å, with a dipole correction. Its k-mesh is 2×2 shifted for structures and 3×3 for energies, which are extrapolated from a Gaussian smearing of 0.2 eV. Each energy had a search for lower electronic states. rev-vdW-DF2's also tested for a magnet, and the other methods have spin only where it found one. In a bond or a structure the slab's atoms are marked (s) and the layer's (l), and z is from the slab's highest atom under the layer alone. Atoms count as bonded within 1.22 times the sum of their covalent radii plus 0.1 Å, and hollows of different stacking aren't told apart. Wavenumbers are with the slab held still, so by the reduced mass the stretch of a bond to one of its atoms is too low, by up to about half where that atom is much the lighter. The layer is held still too, so the stretch of a heavy atom's bond to one of its light atoms can be several times too low. The layer serves as the surface. Its atoms stay near their places in the lowest arrangement found in which all touch the slab, and none of the slab's moves by over about 1.8 Å. Each energy is taken against that layer alone. Whatever the equation names is added to the whole layer. Whether such a layer would form, or last at a process's temperature, isn't tested here.", "the_layer_alone_in_rev-vdW-DF2": {"copies_by_their_bonds": {"Al to 4 Al": 4, "Al to 4 Al and 1 Ru": 4}, "contacts_of_bonding_length_between_copies": {"Al–Al": 12}}, "known_errors": ["Against 9 binding energies of H, O and small molecules on Ru, Rh and Ir, derived from measurements, the mean absolute error was 0.33 eV (29% of the mean size) in rev-vdW-DF2, 0.49 (43%) in r²SCAN+rVV10, 0.33 (29%) in optB88-vdW and 0.29 (25%) in RPBE. In rev-vdW-DF2, all of them were too strong. RPBE's error is mostly that of NH₃ and two alkanes, which it binds too weakly or not at all. In rev-vdW-DF2, 7 differences between them of over 0.2 eV (0.61 on average) were 25% off, and 100% had the right sign. So rev-vdW-DF2 missed our pass mark (0.2 eV and 25%, with differences under 50% off and 85% right in sign). Trends between faces are barely tested. No measured case had a halogen, a precursor or a large ligand, or was on Mo or a compound.", "That check is of clean faces. Among spectators only two values were checked, water's binding among O on Ru and CO's barrier to burning among O on Rh (with 0.44 of a layer, against the measured 0.5), and the mean absolute error was 0.18 eV (20% of the mean size) in rev-vdW-DF2, 0.33 (37%) in r²SCAN+rVV10, 0.18 (21%) in optB88-vdW and 0.27 (30%) in RPBE. These are too few for a pass.", "A lower arrangement may exist. A fragment that is no step's reactant has seldom had such a start.", "Of 161 random states and tops on covered faces, a search twice as long from another seed found one lower by over 0.1 eV for 29 (18%), by 1.12 eV at most, and only a higher one for 25. It found one for 1 of the 2 that had none.", "In 14 random cases with no spin in the narrower cells, VASP's r²SCAN+rVV10 gave the saddles' heights over their two ends within 0.008 eV of this program's on average (1.0% of their mean size), and 0.04 eV at worst."], "search": "The learned potential PET-MAD relaxed 112 starts, and then 96 changes to the lowest. Another learned potential relaxed the lowest again, with more starts. DFT relaxed 5 of the proposed structures.", "reaction": "6 CH4(g) → cyclo[CCHCHCHCHCH]* + 9.5 H2(g)", "its_energy_eV": {"covered": {"rev-vdW-DF2": 6.1, "r²SCAN+rVV10": 7.14, "optB88-vdW": 5.88, "RPBE": 7.56, "range": "1.68 eV, 25% of their mean size (1.26 eV without RPBE)", "signs": "agree"}, "clean": {"rev-vdW-DF2": 6.11, "r²SCAN+rVV10": 7.11, "optB88-vdW": 5.91, "RPBE": 7.24}}, "rise_from_the_clean_face_eV": {"rev-vdW-DF2": -0.01, "r²SCAN+rVV10": 0.04, "optB88-vdW": -0.03, "RPBE": 0.32, "range": "0.35 eV, of values near zero (0.07 eV without RPBE)", "signs": "too near zero to tell"}, "in_rev-vdW-DF2": {"bonded": "C to 1 Al", "bonded_on_the_clean_face": "C to 1 Al", "bonds_to_the_slab_Å": {"C1–Al(s)": [2.0]}, "own_bonds_Å": {"C1–C2": 1.41, "C2–C4": 1.4, "C4–C6": 1.4, "C6–C8": 1.4, "C1–C10": 1.41, "C8–C10": 1.4}, "bader_charge_e": -0.85, "bader_charges_e": {"C1": -0.64, "C2": -0.05, "C4": -0.03, "C6": -0.02, "C8": -0.03, "C10": -0.05}, "work_function_eV": {"the_layer_alone": 4.17, "with_it": 4.2}, "structure_Å": "C1 0.00 0.00 2.23; C2 1.17 0.22 2.97; H3 2.13 0.39 2.46; C4 1.18 0.24 4.37; H5 2.11 0.42 4.91; C6 -0.01 0.03 5.08; H7 -0.01 0.05 6.17; C8 -1.19 -0.19 4.37; H9 -2.13 -0.36 4.91; C10 -1.18 -0.21 2.97; H11 -2.13 -0.39 2.45; Al(s) 0.00 -0.01 0.22"}, "run_times": ["a search for a fragment's layers with the learned potential PET-MAD (108 atoms): 731 s on 16 vCPUs (AMD EPYC).", "anneals by molecular dynamics, and relaxations with a learned potential, and not DFT (92 atoms): 118 s on one shared H100.", "relaxations with a learned potential, and not DFT, 2 runs (92 to 103 atoms): 1 to 31 s each on one shared H100.", "rev-vdW-DF2 relaxation of a slab in our DFT code, 10 runs (92 to 103 atoms): 37 to 337 s each on 16 vCPUs (AMD EPYC, Intel Xeon).", "rev-vdW-DF2 single point on a slab in our DFT code, with a search for lower electronic states, 5 runs (92 to 103 atoms): 19 to 460 s each on 16 vCPUs (AMD EPYC, Intel Xeon).", "a search for a fragment's poses with the learned potential PET-MAD (103 atoms): 703 s on 16 vCPUs (AMD EPYC).", "r²SCAN+rVV10 single point on a slab in our DFT code, with a search for lower electronic states, 2 runs (92 to 103 atoms): 193 to 686 s each on 16 vCPUs (Intel Xeon).", "optB88-vdW single point on a slab in our DFT code, with a search for lower electronic states, 2 runs (92 to 103 atoms): 40 to 62 s each on 16 vCPUs (AMD EPYC).", "RPBE single point on a slab in our DFT code, with a search for lower electronic states, 2 runs (92 to 103 atoms): 38 to 49 s each on 16 vCPUs (AMD EPYC, Intel Xeon).", "rev-vdW-DF2 force constants of an adsorbate by finite differences in our DFT code, 2 runs (103 atoms): 519 to 886 s each on 16 vCPUs (AMD EPYC, Intel Xeon)."]}